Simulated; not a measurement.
{"material": "amorphous SiO₂/largely crystalline HfO₂ with an oxide layer of 75% Dy and 25% Ti", "family": "dipole layers between amorphous silica and largely crystalline hafnia", "design": {"dopant": "Dy", "codopant": "Ti", "share": 25}, "added_cations_1e14_per_cm2": {"Dy": 5.44, "Ti": 1.81}, "method": "Learned potentials made this structure. NEP89 quenched the two films, and PET-MAD relaxed them, and then, with every mass set to 25 u, melted the middle of the stack at 5000 K, held it at 3200 K for 4.5 ps, cooled it to 1400 K in 9 ps and then to 100 K, and relaxed it. r²SCAN in our DFT code at 500 eV (PAW, Γ point, dipole correction) then relaxed it for up to 12 steps, towards 0.12 eV/Å. Atoms tagged 0 stayed where the potentials put them, and those tagged 2 moved as one body. The undoped stacks' and crystalline oxides' values were calculated beforehand in our DFT code, with the same PAW files. A threshold shift is the vacuum step of a blank, which is the same stack with a layer of HfO₂, less this stack's. The learned potential is poor for open 4f shells, so it melted Y in place of Dy, and only the DFT relaxation tells the two apart. There Dy is trivalent, with its 4f electrons held in the core, so their levels are left out of the gap.", "check_against_measurements": "This method missed its check: for six elements, differences between mean shifts were 0.32 V off, where 0.25 was allowed and predicting no change gives 0.44. That supports a large change's direction, and not its size. The other quantities are unchecked. Measured with Dy alone, in other stacks: about −0.25 V from a 1 nm cap, of which an unknown share reached the interface (Van Elshocht et al., Journal of Vacuum Science and Technology B 27, 209, 2009). Measured with Ti alone, in other stacks: about +0.25 V for 1 nm of its oxide (Maeng et al., Applied Physics Letters 96, 082905, 2010).", "limits": "There is no silicon channel, gate metal or fixed charge, and the layer was put at the interface by hand. The potentials have no explicit long-range electrostatics. PET-MAD's energies favour large dipoles more than r²SCAN's do, so it probably exaggerates differences between layers. The slab's free faces can set its gap. The melt's height is fixed by an assumed volume for each oxide, which the added thickness mostly repeats.", "note": "This is one small glass. Its step scatters from glass to glass by 0.6 to 1.2 V, depending on the layer, so only the mean of many is a prediction. A state's shares are as our DFT code divides it among the atoms, and another division would give other shares.", "caution": "Some of these results are doubtful; see the notes after them.", "zero_of_the_shifts": "The blank only adds HfO₂ to HfO₂, which should shift nothing, yet its vacuum step lies 0.26 ± 0.05 V from that of the stack with no layer, for an unknown cause. So the zero of these shifts is unsure by about that much, and those from the blank were mostly more negative than the measured ones. This layer's mean shift is negative from the blank and positive from the stack with no layer, so the calculation doesn't show which way it moves a threshold.", "threshold_shift_of_all_cells_V": {"mean": -0.188, "standard_error": 0.069, "cells": 127, "mean_from_the_stack_with_no_layer": 0.077}, "r2SCAN": {"vacuum_step_hafnia_less_silica_eV": -1.839, "slab_gap_eV": 3.508, "highest_filled_state_shares": {"O": 0.96, "Si": 0.01, "Hf": 0.03, "Dy": 0.0, "Ti": 0.0}, "lowest_empty_state_shares": {"O": 0.21, "Si": 0.01, "Hf": 0.02, "Dy": 0.02, "Ti": 0.74}, "threshold_shift_V": 0.062, "largest_force_left_eV_per_angstrom": 0.09, "dopants": {"Dy": {"effective_coordination_number": 5.81, "oxygen_bond_angstrom": 2.284, "share_of_its_oxygens_on_Si": 0.42, "share_of_its_oxygens_on_Hf": 0.61}, "Ti": {"effective_coordination_number": 4.73, "oxygen_bond_angstrom": 1.891, "share_of_its_oxygens_on_Si": 0.6, "share_of_its_oxygens_on_Hf": 0.3}}, "Si_O_Si_bridges": 41, "oxygens_on_one_Si": 14, "O_O_bonds": 0}, "structure_from_the_learned_potentials": {"cell_angstrom": [10.5, 10.5, 29.0], "elements": "O O Si O Si Si Si O O O O Si O O O O O O O Si O Si O Si O Si Si O O Si O Si O O O O O Si O O Si O Si Si O O Si O O O O Si Si O O O Si O Si O O O O O O O O Si O Si Si O O O O O Hf O O Hf Hf Hf O O Hf O O O O O Hf O O Hf Hf Hf Hf O O O O O Hf O Hf O O O Hf O O O O O O O Hf Hf Hf Hf Hf O Hf Hf O O O O O O Hf O O Hf O O O Hf O O Hf O O O O O O Dy Dy O O O Ti Ti Dy O O O Dy O O Dy O Dy O", "tags": "101011100100100101101010100100100100001110111010000001001110011101100010112121111111211222211212121111211221211222221111112121111111211112211111111111111111111111111", "positions_angstrom": [[3.526, 1.128, 9.773], [4.858, 1.587, 7.488], [4.925, 6.785, 9.423], [4.294, 5.002, 6.567], [9.923, 1.158, 10.63], [2.302, 1.33, 10.841], [0.886, 4.217, 15.693], [9.667, 4.363, 5.971], [8.791, 8.791, 8.114], [9.007, 0.279, 9.658], [9.619, 6.216, 7.634], [8.195, 3.984, 6.592], [3.976, 5.834, 10.341], [8.882, 0.385, 5.02], [7.023, 5.058, 6.236], [9.628, 2.688, 10.197], [2.601, 3.229, 5.755], [1.329, 7.434, 14.276], [7.162, 3.442, 10.759], [2.325, 1.642, 5.856], [8.916, 7.958, 14.496], [7.65, 1.052, 5.866], [3.435, 6.545, 12.865], [9.894, 7.629, 8.371], [5.279, 9.323, 12.681], [5.708, 5.776, 6.824], [1.197, 8.036, 6.095], [0.808, 5.27, 11.174], [0.794, 8.129, 7.692], [0.125, 5.529, 6.541], [5.746, 7.71, 10.518], [8.999, 10.402, 8.12], [2.305, 1.253, 7.459], [5.466, 4.879, 12.224], [0.942, 1.291, 5.113], [7.701, 0.554, 7.418], [5.988, 5.991, 8.411], [3.509, 1.893, 8.366], [7.812, 8.927, 11.783], [6.406, 7.296, 13.272], [3.968, 5.342, 11.893], [0.524, 9.231, 5.242], [6.336, 8.361, 11.914], [2.637, 6.516, 14.291], [0.922, 0.507, 10.476], [8.339, 3.732, 8.189], [1.412, 3.851, 11.695], [3.242, 3.494, 8.375], [4.696, 9.592, 6.932], [5.389, 7.23, 6.162], [7.774, 2.646, 5.813], [4.857, 0.524, 6.23], [4.173, 8.086, 6.839], [8.855, 5.23, 10.214], [3.883, 7.493, 8.333], [3.593, 0.827, 5.247], [8.444, 3.734, 9.809], [3.718, 9.889, 17.186], [9.948, 6.114, 10.958], [1.544, 5.079, 7.201], [6.196, 0.616, 5.332], [9.484, 0.783, 12.142], [1.781, 2.837, 10.504], [10.171, 7.423, 9.984], [0.556, 6.672, 5.474], [6.132, 2.449, 12.973], [2.912, 4.176, 12.257], [10.387, 0.167, 5.6], [2.803, 8.039, 5.979], [2.924, 4.26, 6.97], [6.678, 3.781, 12.312], [10.269, 0.291, 7.21], [5.127, 3.023, 20.378], [8.483, 0.994, 21.066], [6.054, 4.636, 22.156], [3.347, 1.042, 19.298], [1.78, 6.382, 23.133], [4.985, 6.396, 20.721], [1.603, 3.899, 17.11], [1.655, 6.789, 19.357], [7.018, 6.499, 17.37], [5.227, 9.301, 18.522], [0.217, 2.847, 15.181], [8.53, 8.144, 21.191], [9.465, 1.134, 22.911], [7.021, 9.055, 19.51], [2.617, 2.854, 21.19], [6.053, 1.135, 22.164], [8.251, 2.883, 23.258], [3.109, 8.134, 23.095], [6.942, 6.388, 21.538], [8.742, 7.573, 17.36], [2.156, 5.002, 14.915], [1.78, 9.879, 23.137], [4.046, 8.163, 21.34], [6.943, 2.885, 21.539], [1.986, 2.705, 18.795], [8.249, 6.378, 23.254], [5.95, 0.603, 18.008], [0.634, 8.616, 19.368], [1.101, 9.378, 16.768], [0.78, 1.001, 19.35], [9.466, 4.634, 22.898], [3.346, 9.383, 14.449], [6.084, 3.408, 18.246], [3.105, 1.132, 23.084], [0.028, 2.876, 22.195], [5.843, 10.309, 15.227], [6.943, 9.886, 21.542], [8.449, 4.661, 21.19], [2.533, 6.524, 21.267], [8.248, 9.88, 23.264], [0.027, 6.381, 22.198], [0.027, 9.88, 22.206], [6.052, 8.136, 22.165], [0.74, 4.629, 23.971], [3.947, 4.664, 21.15], [3.967, 1.128, 21.233], [5.053, 8.532, 14.74], [9.034, 4.723, 19.262], [4.334, 1.339, 16.849], [10.228, 6.28, 19.317], [9.465, 8.134, 22.907], [9.029, 8.322, 19.195], [3.107, 4.636, 23.083], [7.866, 4.549, 17.616], [10.467, 3.342, 19.223], [2.652, 9.903, 21.329], [8.981, 10.169, 18.303], [5.44, 5.284, 17.92], [2.039, 0.021, 15.405], [5.033, 9.904, 20.629], [0.739, 1.134, 23.98], [9.336, 1.478, 19.11], [5.836, 8.098, 16.95], [1.834, 6.684, 17.421], [7.629, 2.917, 19.586], [1.779, 2.881, 23.131], [0.738, 8.128, 23.978], [7.557, 6.394, 19.472], [1.973, 10.015, 18.558], [2.749, 4.829, 19.367], [8.802, 2.072, 17.291], [3.379, 8.317, 19.287], [7.348, 5.899, 15.448], [8.524, 1.595, 14.599], [3.878, 6.825, 15.346], [9.714, 8.966, 12.702], [7.658, 0.457, 16.434], [7.837, 4.519, 13.269], [0.437, 0.092, 14.192], [3.52, 1.492, 15.06], [10.112, 1.699, 13.744], [7.983, 6.476, 13.82], [8.321, 3.627, 15.594], [2.839, 1.018, 12.287], [9.4, 6.702, 12.361], [2.097, 1.27, 17.172], [3.414, 5.242, 17.042], [10.109, 5.22, 15.777], [6.238, 2.576, 16.433], [0.11, 7.454, 16.094], [0.399, 3.093, 12.687], [4.726, 0.911, 13.312], [4.033, 3.086, 17.81]]}, "structure_after_r2SCAN": {"cell_angstrom": [10.5, 10.5, 29.0], "elements": "O O Si O Si Si Si O O O O Si O O O O O O O Si O Si O Si O Si Si O O Si O Si O O O O O Si O O Si O Si Si O O Si O O O O Si Si O O O Si O Si O O O O O O O O Si O Si Si O O O O O Hf O O Hf Hf Hf O O Hf O O O O O Hf O O Hf Hf Hf Hf O O O O O Hf O Hf O O O Hf O O O O O O O Hf Hf Hf Hf Hf O Hf Hf O O O O O O Hf O O Hf O O O Hf O O Hf O O O O O O Dy Dy O O O Ti Ti Dy O O O Dy O O Dy O Dy O", "tags": "101011100100100101101010100100100100001110111010000001001110011101100010112121111111211222211212121111211221211222221111112121111111211112211111111111111111111111111", "positions_angstrom": [[3.506, 1.135, 9.779], [4.858, 1.587, 7.488], [4.931, 6.798, 9.405], [4.294, 5.002, 6.567], [9.88, 1.218, 10.616], [2.267, 1.377, 10.823], [0.893, 4.459, 15.57], [9.667, 4.363, 5.971], [8.791, 8.791, 8.114], [8.998, 0.305, 9.65], [9.619, 6.216, 7.634], [8.195, 3.984, 6.592], [3.992, 5.812, 10.28], [8.882, 0.385, 5.02], [7.023, 5.058, 6.236], [9.598, 2.742, 10.19], [2.601, 3.229, 5.755], [1.336, 7.7, 14.124], [7.14, 3.596, 10.735], [2.325, 1.642, 5.856], [8.942, 8.18, 14.381], [7.65, 1.052, 5.866], [3.377, 6.673, 12.704], [9.894, 7.629, 8.371], [5.364, 9.495, 12.597], [5.708, 5.776, 6.824], [1.197, 8.036, 6.095], [0.878, 5.351, 11.117], [0.794, 8.129, 7.692], [0.125, 5.529, 6.541], [5.719, 7.759, 10.491], [8.999, 10.402, 8.12], [2.305, 1.253, 7.459], [5.461, 5.02, 12.247], [0.942, 1.291, 5.113], [7.701, 0.554, 7.418], [5.988, 5.991, 8.411], [3.509, 1.893, 8.366], [7.866, 8.934, 11.678], [6.406, 7.431, 13.217], [3.961, 5.412, 11.848], [0.524, 9.231, 5.242], [6.36, 8.455, 11.842], [2.629, 6.752, 14.142], [0.88, 0.561, 10.491], [8.339, 3.732, 8.189], [1.448, 3.92, 11.634], [3.242, 3.494, 8.375], [4.696, 9.592, 6.932], [5.389, 7.23, 6.162], [7.774, 2.646, 5.813], [4.857, 0.524, 6.23], [4.173, 8.086, 6.839], [8.907, 5.293, 10.197], [3.883, 7.493, 8.333], [3.593, 0.827, 5.247], [8.442, 3.81, 9.799], [3.771, 10.2, 17.057], [10.002, 6.172, 10.943], [1.544, 5.079, 7.201], [6.196, 0.616, 5.332], [9.42, 0.871, 12.126], [1.782, 2.887, 10.452], [10.203, 7.485, 9.978], [0.556, 6.672, 5.474], [6.172, 2.595, 12.946], [2.941, 4.217, 12.226], [10.387, 0.167, 5.6], [2.803, 8.039, 5.979], [2.924, 4.26, 6.97], [6.684, 3.939, 12.291], [10.269, 0.291, 7.21], [5.162, 3.338, 20.246], [8.526, 1.307, 20.925], [6.096, 4.966, 22.012], [3.375, 1.341, 19.174], [1.821, 6.712, 22.989], [5.03, 6.725, 20.578], [1.644, 4.172, 16.974], [1.7, 7.09, 19.208], [7.044, 6.78, 17.244], [5.253, 9.63, 18.396], [0.214, 3.083, 15.082], [8.574, 8.468, 21.046], [9.506, 1.463, 22.767], [7.058, 9.37, 19.37], [2.655, 3.184, 21.056], [6.094, 1.465, 22.02], [8.292, 3.213, 23.114], [3.151, 8.464, 22.951], [6.984, 6.718, 21.394], [8.761, 7.883, 17.215], [2.145, 5.255, 14.779], [1.821, 10.209, 22.993], [4.085, 8.489, 21.202], [6.984, 3.214, 21.395], [2.03, 2.99, 18.643], [8.29, 6.707, 23.11], [5.982, 0.933, 17.898], [0.668, 8.914, 19.228], [1.161, 9.645, 16.636], [0.815, 1.302, 19.193], [9.508, 4.964, 22.754], [3.4, 9.624, 14.352], [6.121, 3.685, 18.101], [3.147, 1.461, 22.94], [0.07, 3.205, 22.051], [5.845, 10.595, 15.137], [6.984, 10.215, 21.398], [8.491, 4.983, 21.051], [2.576, 6.841, 21.128], [8.29, 10.209, 23.12], [0.069, 6.711, 22.054], [0.068, 10.209, 22.062], [6.094, 8.465, 22.021], [0.781, 4.958, 23.827], [3.985, 4.995, 21.004], [4.008, 1.459, 21.092], [5.094, 8.777, 14.684], [9.076, 5.02, 19.124], [4.391, 1.638, 16.662], [10.275, 6.576, 19.152], [9.506, 8.464, 22.763], [9.07, 8.624, 19.046], [3.149, 4.965, 22.939], [7.9, 4.84, 17.5], [10.508, 3.649, 19.079], [2.69, 10.226, 21.199], [9.023, 10.474, 18.173], [5.471, 5.564, 17.777], [2.078, 0.289, 15.265], [5.071, 10.23, 20.491], [0.781, 1.464, 23.836], [9.374, 1.781, 18.978], [5.849, 8.381, 16.826], [1.877, 6.974, 17.277], [7.667, 3.226, 19.463], [1.82, 3.21, 22.987], [0.78, 8.458, 23.834], [7.604, 6.71, 19.334], [2.006, 10.312, 18.416], [2.808, 5.157, 19.216], [8.802, 2.375, 17.188], [3.405, 8.641, 19.154], [7.377, 6.128, 15.355], [8.513, 1.818, 14.541], [3.879, 7.07, 15.184], [9.793, 9.077, 12.591], [7.686, 0.73, 16.334], [7.849, 4.692, 13.215], [0.419, 0.267, 14.127], [3.548, 1.756, 14.894], [10.086, 1.858, 13.677], [8.018, 6.669, 13.729], [8.344, 3.883, 15.48], [2.791, 1.094, 12.276], [9.489, 6.773, 12.35], [2.151, 1.553, 17.024], [3.446, 5.514, 16.895], [10.132, 5.478, 15.672], [6.272, 2.873, 16.287], [0.145, 7.723, 15.977], [0.394, 3.192, 12.6], [4.752, 1.066, 13.19], [4.072, 3.368, 17.663]]}, "notes_on_the_results": {"known_limit": "Where our DFT code holds a lanthanide's 4f shell in the core, it uses pslibrary's PAW files with an added f projector. That projector was set by agreement with VASP, so a repeat in VASP isn't wholly independent. "}, "run_times": ["melt and quench of 2 cells with the learned potential PET-MAD, 64 runs (165 atoms): 1,990 to 5,839 s each on 4 vCPUs (AMD EPYC, Intel Xeon).", "r²SCAN relaxation in our DFT code, 128 runs (165 atoms): 114 to 1,464 s each on 16 vCPUs (AMD EPYC, Intel Xeon).", "HSE06 single point in our DFT code, 4 runs (165 atoms): 517 to 882 s each on 16 vCPUs (AMD EPYC)."]}